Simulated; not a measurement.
{"formula": "NHS2O4F2", "space_group": "P2_1", "property": "electric field gradients and quadrupole couplings", "method": {"name": "r²SCAN+rVV10", "program": "dft", "known_error": "In our tests on 74 crystals, 83 quadrupole couplings of various elements lay typically 10% from the measured ones, and within 25% four times in five, though small ones can be far off."}, "notes": ["The gradients are for atoms at rest. Vzz is the tensor's principal value of largest size. A coupling is the size of eQVzz/h, for the isotope's tabulated quadrupole moment Q (Stone, IAEA, INDC(NDS)-0833, 2021). A site's number counts its element's sites in the structure's order.", "Our tests had no ²H, and no ¹⁴N in a molecule. Where water or a CH₃, NH₃ or NH₄ group turns, a measured coupling is an average, and can be far smaller.", "The remaining notes are on the crystal's structure and ground state.", "In a crystal of molecules, the gap in r²SCAN+rVV10 was typically 35 to 45% narrower than by G₀W₀ in our tests."], "caution": "Some of these results are doubtful; see the notes after them.", "structure": {"cell": {"a": 5.163, "b": 7.558, "c": 6.626, "beta": 102.97}, "sites": [["N", "2a", 0.1475, 0, 0.2422], ["H", "2a", 0.0483, 0.4629, 0.781], ["S", "2a", 0.2214, 0.1918, 0.3605], ["S", "2a", 0.3252, 0.9075, 0.0977], ["O", "2a", 0.0038, 0.236, 0.4477], ["O", "2a", 0.2156, 0.739, 0.0395], ["O", "2a", 0.3374, 0.3088, 0.2392], ["O", "2a", 0.4033, 0.4353, 0.8067], ["F", "2a", 0.2645, 0.0255, 0.9008], ["F", "2a", 0.4523, 0.1295, 0.5398]], "relaxed_in": "r²SCAN+rVV10", "starting_structure": "a calculated one from the Materials Project"}, "values": {"sites": {"N": {"Vzz_1e21_V_per_m2": -11.4, "asymmetry": 0.43, "Vzz_axis": "at 81° to the line to its nearest atom, an H", "isotope": "14N", "quadrupole_coupling_size_MHz": 5.63, "highest_NQR_line_MHz": 4.83}, "H": {"Vzz_1e21_V_per_m2": 3.0, "asymmetry": 0.23, "isotope": "2H", "quadrupole_coupling_size_MHz": 0.207, "highest_NQR_line_MHz": 0.167}, "S1": {"Vzz_1e21_V_per_m2": -9.53, "asymmetry": 0.67, "isotope": "33S", "quadrupole_coupling_size_MHz": 16.0, "highest_NQR_line_MHz": 8.57}, "S2": {"Vzz_1e21_V_per_m2": -8.54, "asymmetry": 0.94, "isotope": "33S", "quadrupole_coupling_size_MHz": 14.3, "highest_NQR_line_MHz": 8.14}, "O1": {"Vzz_1e21_V_per_m2": 11.5, "asymmetry": 0.17, "isotope": "17O", "quadrupole_coupling_size_MHz": 7.15, "highest_NQR_line_MHz": 2.13}, "O2": {"Vzz_1e21_V_per_m2": 11.6, "asymmetry": 0.07, "isotope": "17O", "quadrupole_coupling_size_MHz": 7.16, "highest_NQR_line_MHz": 2.15}, "O3": {"Vzz_1e21_V_per_m2": 11.5, "asymmetry": 0.03, "isotope": "17O", "quadrupole_coupling_size_MHz": 7.14, "highest_NQR_line_MHz": 2.14}, "O4": {"Vzz_1e21_V_per_m2": 12.3, "asymmetry": 0.03, "isotope": "17O", "quadrupole_coupling_size_MHz": 7.62, "highest_NQR_line_MHz": 2.29}, "F1": {"Vzz_1e21_V_per_m2": 24.6, "asymmetry": 0.05}, "F2": {"Vzz_1e21_V_per_m2": 24.4, "asymmetry": 0.1}}}, "ground_state": {"method": "r²SCAN+rVV10", "program": "dft", "energy_above_hull_meV_per_atom": 75, "magnetic_order": "none"}, "notes_on_the_results": {"notes": ["By Löwdin's projections, N's p orbital along the axis of Vzz holds 1.78 electrons, and the two across it 1.29 each on average. These counts move charge from anions to cations, so they compare only between sites with like neighbours, and to about 0.03 electron. In our tests such counts followed large changes of a gradient, but not always those of about 10%.", "Where the asymmetry is near 1, Vzz's sign and axis say little."]}, "run_times": {"this_property": ["r²SCAN+rVV10 single point with electric field gradients (20 atoms, 160 k-points): 10 s on 16 vCPUs (Intel Xeon).", "r²SCAN+rVV10 single point (20 atoms, 160 k-points): 16 s on 16 vCPUs (Intel Xeon).", "Together these used 6.9 vCPU-minutes."]}}